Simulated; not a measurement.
{"defect": "Al in place of Ga", "passivant": "H", "place": "0.3 Å into the amorphous InGa₃Zn₂O₈ from interface 1, amorphous InGa₃Zn₂O₈ under amorphous Al₂O₃", "stack": "amorphous Al₂O₃ on amorphous InGa₃Zn₂O₈", "series": ["H beside Al on the Ga site of amorphous InGa₃Zn₂O₈ in a stack of amorphous Al₂O₃ on amorphous InGa₃Zn₂O₈, by its depth at interface 1, amorphous InGa₃Zn₂O₈ under amorphous Al₂O₃"], "model": "The clean cell has 270 atoms and is 11.0 × 11.0 Å in the plane. It repeats 14 Å of amorphous InGa₃Zn₂O₈ and 11 Å of amorphous Al₂O₃, with no vacuum. The periodic stack has 14 Å of amorphous InGa₃Zn₂O₈ and 11 Å of amorphous Al₂O₃, with two abrupt interfaces and no hydrogen. Both glasses were melted and quenched together, with walls to keep their cations from mixing, on the learned potential NEP89, and then annealed on the learned potential PET-MAD, while a restraint kept the layers from polarising along the normal. This one was chosen from 8 that r²SCAN relaxed, by their energies, gaps, built-in fields and odd coordinations. It was quenched as InGaZnO₄, and Ga then replaced half of the In, evenly in depth and on the sites with fewer neighbours. r²SCAN aged it by keeping whichever of 1022 local disturbances lowered it, and relaxed its atoms and its period at a fixed area. The glass rearranged on that replacement, with atoms moving by up to 2.2 Å, so a site may have other neighbours than in the InGaZnO₄ stack. It is one model of many possible local structures.", "method": "Plane-wave PAW DFT in our DFT code, with waves that fade out about a cutoff of 510 eV and end at 561, the one k-point (¼, ¼, ¼) and 0.01 eV of Gaussian smearing. The meta-GGA r²SCAN and the screened hybrid HSE06 each relaxed all the atoms, at a fixed lattice. The learned potential PET-MAD, which knows no charge, relaxed 50 starts of the bare defect and 80 with the passivant, and proposed their forms. Rough neutral single points, and then the relaxed states' orbitals, suggested which charges could be stable with the Fermi level between about 0.0 and 4.5 eV on HSE06's scale below. No charge past ±4 was tried, nor past ±2 in a cell that differs from the clean one only by an O atom or an added H. r²SCAN relaxed the likeliest forms, and any that were built by rule, with the charge +4, +3, +2, +1, 0 or −1 when bare and +4, +3, +2, +1 or 0 with the passivant. In each charge that the bare defect or the passivated one held, it also relaxed any new form among the lowest two that another learned potential found from those forms and 32 or more distortions. For the bare and the passivated defect that search had two rounds, whose starts and forms are counted together, repeats included. The second had more and other distortions, and handed up to twice as many forms to r²SCAN. HSE06 relaxed the lowest of them, and further starts. Each charge's lowest state was then solved again with a free spin and a search for lower electronic states. A charge counts only if it stays at the defect, and its periodic images are removed by this study's own solution of Komsa and Pasquarello's model for layered dielectrics. The single points are only of the charges that HSE06 holds. So small a cell can't show a shallow level. A layer's band edges are calculated apart, in the same functional on a k-mesh, and lined up by the potential at its inner atoms. They are the bulk material's, and lack a thin layer's confinement, though a monolayer's are those of the lone sheet. A crystal's have r²SCAN's shift from spin–orbit coupling, which nothing else has, and a glass's lie in the tails of its bands. No energy has vibrations or temperature.", "known_errors": "Against 10 measured activation energies of H₂'s reaction with dangling bonds and of the H's loss, with zero-point terms, HSE06 was 0.35 eV off on average (16% of their size). That missed our marks, but beat predicting no change between like cases. The others' mean misses were: HISS 0.36 eV (17%), r²SCAN 0.39 eV (18%). At the Si and Ge of a channel, its barriers counted from H₂ in the gas were on average 0.33 eV too low (21%), and its energies to free an H atom 0.48 eV too high (18%). Some of the measured barriers count from H₂ dissolved in the oxide, which could move that first error by 0.1 eV (6%) either way. Those are all in Si, SiGe, SiC or SiO₂, and no other material's, passivant's or step's energy was checked. r²SCAN's anharmonic X–H stretches were on average 2.6% from 12 measured ones, some of them on free surfaces. That failed our check, as it did no better between like cases than predicting no change. Against 10 measured levels of dangling bonds at Si and SiC under SiO₂, HSE06 was 0.58 eV off on average (28% of the gap). That failed our check, as it did no better between like cases than predicting no change. On Si its +1/0 levels were on average 0.31 eV too low (28%), and its 0/−1 levels 0.13 eV too high (12%). On SiC those of a C adatom over a second-layer C, which may not be the measured centre, were 2.01 eV too high (62%). Against 46 measured levels of main-group defects in bulk crystals, placed in the middle of such stacks' channels, HSE06 gave a value for 43, and was 0.13 eV off on average (7% of the gap). That missed our marks, but beat predicting no change between like cases. Against 24 measured levels of transition metals placed likewise, HSE06 was 0.18 eV off on average (13% of the gap). That passed our check. Against 9 measured levels in insulators, which are less surely assigned, HSE06 gave a value for 7, and was 0.54 eV off on average (8% of the insulator's calculated gap), mostly too low. That missed our marks, but beat predicting no change between like cases. Against 36 measured valence offsets at insulators, HSE06 was 0.73 eV off on average (36% of their size), mostly too low. That missed our marks, but beat predicting no change between like cases. HSE06's isotropic hyperfine couplings were a median of 22% from 9 measured ones. That missed our marks, but beat predicting no change between like cases. A 4×4 k-mesh moved r²SCAN's formation energies of seven defects by up to 0.03 eV (about 1%) in a stack on Si that is 12 Å wide, and a Si vacancy's by 0.18 eV (about 5%) in one of 11 Å. The search for forms had one round unless the method says two, and it can miss a lower one, above all in a glass. After one round, a harder search put some charge over 0.1 eV lower in r²SCAN in 18 of 70 random defects, by 0.55 eV on average (19% of those formation energies) and up to 1.3. After two, a third round did so in 8 of 50 others, by 0.47 eV on average (23% of those formation energies) and up to 1.0. A state with fewer than two unpaired electrons had our DFT code's light search for lower electronic states, and its standard one lowered none of 180 such states. In 139 defects, VASP's r²SCAN levels on the same structures differed by 0.02 eV on average (0.8% of the first layer's HSE06 gap). In 73 cases drawn at random, a wider search from another seed found a passivated form over 0.1 eV lower in r²SCAN for 21, by up to 3.44 eV (74% of its binding energy). In 69 cases, VASP's r²SCAN binding energy on the same structures differed by 0.03 eV on average (0.5%).", "notes": ["The lone interstitial: In HSE06's charge +1 it brings the new bond O224–H271.", "In HSE06 the valence band of amorphous Al₂O₃ reaches into the gap of amorphous InGa₃Zn₂O₈, to 0.26 eV, so a level or a Fermi level under that lies in that band.", "Bare: None of the other charges that were tried gave HSE06 a deep level in that range. This cell can't show a shallow level.", "With the passivant: Other charges were tried only in r²SCAN, which gave none that HSE06 took up. This cell can't show a shallow level.", "With the passivant: In charge +1 it lies 1.8 Å into the amorphous InGa₃Zn₂O₈ from interface 1, amorphous InGa₃Zn₂O₈ under amorphous Al₂O₃."], "conventions": "Edges, levels and orbitals count from each functional's own valence edge of amorphous InGa₃Zn₂O₈, where that layer comes nearest to the bare defect, though a lone interstitial inside that layer counts from the edge at its own place. A built-in field makes that edge vary with depth, which moves any energy that changes the charge. A binding energy is what it takes to remove the passivant, and a reaction energy is negative where passivation gives energy off. An energy at an edge or at mid-gap has the Fermi level there in amorphous InGa₃Zn₂O₈, and each defect in its lowest held charge. Atoms keep their numbers in the clean stack, added ones follow those, and z runs across the layers. Each near atom is at its periodic image nearest the defect, so a bond may cross the cell's edge. An IAO charge is an atom's charge in our DFT code's intrinsic atomic orbitals.", "band_edges_eV": {"HSE06": {"amorphous InGa₃Zn₂O₈": {"valence": 0.0, "conduction": 2.86}, "amorphous Al₂O₃": {"valence": 0.26, "conduction": 5.7}}, "HISS": {"amorphous InGa₃Zn₂O₈": {"valence": 0.0, "conduction": 3.81}, "amorphous Al₂O₃": {"valence": 0.2, "conduction": 6.7}}, "TASK": {"amorphous InGa₃Zn₂O₈": {"valence": 0.0, "conduction": 2.71}, "amorphous Al₂O₃": {"valence": 0.15, "conduction": 6.27}}, "r²SCAN": {"amorphous InGa₃Zn₂O₈": {"valence": 0.0, "conduction": 1.71}, "amorphous Al₂O₃": {"valence": 0.19, "conduction": 4.57}}}, "binding_energy_eV": {"against a free H atom": {"at the valence edge": {"HSE06": 5.6, "HISS": 6.22, "r²SCAN": 4.69}, "at mid-gap": {"HSE06": 4.17, "HISS": 4.31, "r²SCAN": 3.84}, "at the conduction edge": {"HSE06": 2.74, "HISS": 2.41, "r²SCAN": 2.98}}, "against interstitial H, as found at one place 5.5 Å into the amorphous InGa₃Zn₂O₈": {"at the valence edge, where HSE06 gives that the charge +1": {"HSE06": -0.04, "r²SCAN": -0.08}, "at mid-gap, where HSE06 gives that the charge +1": {"HSE06": -0.04, "r²SCAN": -0.08}, "at the conduction edge, where HSE06 gives that the charge +1": {"HSE06": -0.04, "r²SCAN": -0.08}}}, "reaction_energy_at_mid-gap_eV": {"exchanging atoms with H₂ molecules": {"HSE06": -1.9, "HISS": -2.05, "r²SCAN": -1.5}}, "effect on the gap of amorphous InGa₃Zn₂O₈": {"bare, it is neutral across the gap; with the passivant, it has the charge +1 across the gap, as a fixed charge or an ionised donor": ["HSE06", "HISS", "r²SCAN"]}, "lowest_held_charges_as_the_Fermi_level_rises_through_that_gap": {"bare": {"HSE06": ["0"], "HISS": ["0"], "TASK": ["0"], "r²SCAN": ["0"]}, "passivated": {"HSE06": ["+1"], "HISS": ["+1"], "r²SCAN": ["+1"]}}, "charge_transition_levels_eV": {"bare": "No deep level was found.", "passivated": "No deep level was found."}, "agreement_of_the_functionals": {"spread_of_the_binding_energy_at_mid-gap": "0.47 eV, or 11% of HSE06's binding energy", "all_give_the_reaction_with_the_elements_one_sign": true, "all_give_one_effect_on_the_gap": true}, "bare_at_mid-gap_in_HSE06": [{"charge": "0", "net_spin_moment_mu_B": 0, "atoms": [{"atom": "Al271", "bonds_angstrom": {"O264": 1.749, "O138": 1.795, "O84": 1.817, "O260": 1.848}, "bond_angles_degrees": [92.0, 95.9, 99.3, 108.1, 130.8, 135.7], "iao_charge": 1.3}], "new_bonds_angstrom": {"O84–Al271": 1.82, "O138–Al271": 1.79, "O260–Al271": 1.85, "O264–Al271": 1.75}, "largest_move_of_a_host_atom_angstrom": {"within 5 Å": 0.1, "beyond": 0.02}, "included_correction_for_periodic_images_eV": 0.0}], "passivated_in_HSE06": [{"charge": "+1", "net_spin_moment_mu_B": 0, "atoms": [{"atom": "Al271", "bonds_angstrom": {"O264": 1.752, "O138": 1.8, "O84": 1.819, "O260": 1.846}, "bond_angles_degrees": [91.8, 96.2, 99.6, 108.1, 131.7, 134.4], "iao_charge": 1.3}, {"atom": "H272", "bonds_angstrom": {"O104": 0.991}, "iao_charge": 0.38}], "new_bonds_angstrom": {"O84–Al271": 1.82, "O104–H272": 0.99, "O138–Al271": 1.8, "O260–Al271": 1.85, "O264–Al271": 1.75}, "largest_move_of_a_host_atom_angstrom": {"within 5 Å": 0.38, "beyond": 0.15}, "included_correction_for_periodic_images_eV": 0.04, "near_atoms_angstrom": {"O138": [0.4, -1.85, 0.33], "Al271": [1.08, -0.65, 1.48], "H272": [-1.08, 0.65, -1.48], "O264": [0.9, 1.08, 1.69], "O104": [-0.47, 0.83, -2.24], "O74": [-2.6, 0.91, -0.72], "Zn43": [0.65, 2.57, -1.49], "O84": [2.77, -0.97, 0.9], "Zn44": [-2.0, 2.31, 0.52], "O193": [-0.37, 3.18, 0.02], "O260": [0.15, -1.24, 2.96], "Zn59": [2.16, -2.5, -0.34], "Ga12": [-3.48, -0.6, -0.2], "In38": [0.46, -1.11, -3.35], "Ga10": [-1.91, 0.93, -3.59], "O62": [1.85, -3.23, 2.68], "Zn53": [-3.69, 2.18, -1.73], "O115": [2.63, -0.62, 3.99], "O81": [-3.66, 0.6, -3.13]}}], "hydrogen's_vibrations_in_r²SCAN": {"charge": "+1", "stretches_with_only_that_bond's_atoms_moving_per_cm": [{"bond": "O104–H272", "length_angstrom": 0.996, "with_H": {"harmonic": 3155, "anharmonic_fundamental": 2832}, "with_D": {"harmonic": 2297, "anharmonic_fundamental": 2128}}], "harmonic_modes_of_its_H_with_all_other_atoms_held_per_cm": [824, 1090, 3073], "their_zero_point_energy_eV": {"H": 0.309, "D": 0.219}}, "higher_forms_with_the_passivant": {"charge +1": {"HSE06": [{"eV_higher": 0.11, "net_spin_moment_mu_B": 0, "new_bonds_angstrom": {"Ga3–O103": 2.1, "Zn59–O90": 2.16, "O84–Al271": 1.82, "O138–Al271": 1.84, "O138–H272": 0.97, "O260–Al271": 1.83, "O264–Al271": 1.73}, "broken_bonds_angstrom": {"Zn59–O138": 2.61}}], "r²SCAN": [{"eV_higher": 0.09, "net_spin_moment_mu_B": 0, "new_bonds_angstrom": {"Ga3–O103": 2.12, "Zn59–O90": 2.14, "O84–Al271": 1.83, "O138–Al271": 1.84, "O138–H272": 0.98, "O260–Al271": 1.83, "O264–Al271": 1.74}, "broken_bonds_angstrom": {"Zn59–O138": 2.66}}, {"eV_higher": 0.2, "net_spin_moment_mu_B": 0, "new_bonds_angstrom": {"Ga3–O103": 2.24, "Ga7–O117": 1.91, "O84–Al271": 1.82, "O84–H272": 0.96, "O138–Al271": 1.79, "O260–Al271": 1.83, "O264–Al271": 1.75}, "broken_bonds_angstrom": {"Ga7–O84": 3.08}}, {"eV_higher": 0.27, "net_spin_moment_mu_B": 0, "new_bonds_angstrom": {"Zn59–O90": 2.17, "O84–Al271": 1.84, "O138–Al271": 1.83, "O241–H272": 0.99, "O260–Al271": 1.84, "O264–Al271": 1.74}, "broken_bonds_angstrom": {"Zn59–O241": 2.82}}, {"eV_higher": 0.38, "net_spin_moment_mu_B": 0, "new_bonds_angstrom": {"Ga3–O103": 2.06, "O84–Al271": 1.8, "O138–Al271": 1.93, "O138–H272": 0.97, "O260–Al271": 1.83, "O264–Al271": 1.74}}]}}, "charges_tried_and_not_held_with_the_passivant": {"r²SCAN": {"+4": "the charge or a change of bonds went elsewhere in the stack", "+3": "a hole lay in the stack's own filled states, wholly or in part", "+2": "a hole lay in the stack's own filled states, wholly or in part", "0": "an electron lay in the stack's own empty states, wholly or in part"}}, "run_times": ["r²SCAN relaxation in our DFT code, 68 runs (270 to 271 atoms): 76 to 1,581 s each on 16 vCPUs (AMD EPYC, Intel Xeon).", "search of the defect's forms with the learned potential PET-MAD, 6 runs (270 to 271 atoms): 249 to 691 s each on 16 vCPUs (AMD EPYC).", "r²SCAN single point with a search for lower states in our DFT code, 7 runs (270 to 271 atoms): 123 to 274 s each on 16 vCPUs (AMD EPYC, Intel Xeon).", "r²SCAN rough single points on the proposed forms in our DFT code, 16 runs (270 to 271 atoms): 29 to 370 s each on 16 vCPUs (AMD EPYC, Intel Xeon).", "relaxations with a learned potential, and not DFT, 11 runs (270 to 271 atoms): 6 to 20 s each on one shared H100.", "HSE06 relaxation in our DFT code, 7 runs (270 to 271 atoms): 16 to 53 s each on one H200.", "HSE06 single point with a search for lower states in our DFT code (270 atoms): 588 s on 32 vCPUs (AMD EPYC).", "HSE06 single point with a search for lower states in our DFT code, 4 runs (270 to 271 atoms): 33 to 40 s each on one H200.", "HISS single point with a search for lower states in our DFT code, 2 runs (270 to 271 atoms): 51 to 52 s each on one H200.", "HISS single point with a search for lower states in our DFT code (270 atoms): 559 s on 32 vCPUs (AMD EPYC).", "TASK single point with a search for lower states in our DFT code, 2 runs (270 atoms): 145 to 200 s each on 16 vCPUs (AMD EPYC, Intel Xeon).", "r²SCAN displacements of hydrogen in our DFT code (271 atoms): 1,029 s on 16 vCPUs (Intel Xeon).", "HSE06 relaxation in our DFT code, 2 runs (271 atoms): 407 to 408 s each on 16 vCPUs (AMD EPYC).", "HSE06 relaxation in our DFT code (271 atoms): 418 s on 32 vCPUs (AMD EPYC).", "HSE06 relaxation in our DFT code (271 atoms): 19 s on one H100.", "HSE06 single point with a search for lower states in our DFT code (271 atoms): 37 s on one H100."]}